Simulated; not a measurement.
{"formula": "Sc3PtCu2In3", "space_group": "P-62m", "property": "electric field gradients and quadrupole couplings", "method": {"name": "r²SCAN", "program": "dft", "known_error": "These runs use's own PAW data, which differ from the ground state's."}, "notes": ["The gradients are for atoms at rest. Vzz is the tensor's principal value of largest size. A coupling is the size of eQVzz/h, for the isotope's tabulated quadrupole moment Q (Stone, IAEA, INDC(NDS)-0833, 2021).", "Spin–orbit coupling is left out, which can move the gradients at and beside Pt and In. In our tests it moved some heavy elements' by next to nothing, and Bi's in Bi₂Se₃ by over half.", "We haven't compared a gradient at Pt with measurement, so the known error doesn't cover it."], "caution": "Some of these results are doubtful; see the notes after them.", "structure": {"cell": {"a": 7.349, "c": 3.659}, "sites": [["Sc", "3f", 0.3951, 0, 0], ["Pt", "1a", 0, 0, 0], ["Cu", "2d", "1/3", "2/3", 0.5], ["In", "3g", 0.7225, 0, 0.5]], "relaxed_in": "r²SCAN", "starting_structure": "a calculated one from the Open Quantum Materials Database"}, "values": {"sites": {"Sc": {"Vzz_1e21_V_per_m2": 0.47, "asymmetry": 0.19, "isotope": "45Sc", "quadrupole_coupling_size_MHz": 2.49, "highest_NQR_line_MHz": 0.532}, "Pt": {"Vzz_1e21_V_per_m2": 17.7, "asymmetry": 0.0, "Vzz_axis": "along c"}, "Cu": {"Vzz_1e21_V_per_m2": 3.9, "asymmetry": 0.0, "isotope": "63Cu", "quadrupole_coupling_size_MHz": 20.8, "highest_NQR_line_MHz": 10.4}, "In": {"Vzz_1e21_V_per_m2": 6.44, "asymmetry": 0.78, "isotope": "115In", "quadrupole_coupling_size_MHz": 120, "highest_NQR_line_MHz": 19.0}}}, "ground_state": {"method": "r²SCAN", "program": "dft", "energy_above_hull_meV_per_atom": 60, "magnetic_order": "none"}, "notes_on_the_results": {"notes": ["By Löwdin's projections in the DFT code, Pt's d orbitals hold 9.05 electrons, and dxy + dx²−y² − (dxz + dyz)/2 − dz² is −0.01, with z along the axis of Vzz. These counts move charge from anions to cations, so they compare only between sites with like neighbours, and to about 0.03 electron. A positive imbalance makes Vzz more positive, but uneven p orbitals, which aren't counted, often outweigh it.", "The gradient at Pt is what is left of large parts that cancel.", "At Sc, Cu and In, a coarser mesh of k-points may change the gradient by up to a quarter, or by 0.04 × 10²¹ V/m² where it is small."]}, "run_times": {"this_property": ["r²SCAN single point with electric field gradients (9 atoms, 2,662 k-points): 2.1 min on 4 vCPUs (Intel Xeon).", "r²SCAN single point with electric field gradients on a coarser k-mesh as a check (9 atoms, 1,377 k-points): 47 s on 4 vCPUs (Intel Xeon).", "r²SCAN single point (9 atoms, 686 k-points): 33 s on 4 vCPUs (AMD EPYC).", "Together these used 14 vCPU-minutes."]}}